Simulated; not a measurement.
{"formula": "NbRhIn", "space_group": "Immm", "property": "orbital make-up of the electronic states", "method": {"name": "r²SCAN, with Löwdin's projections of the states", "program": "our DFT code", "known_error": "In our tests on 61 crystals, our DFT code and VASP agreed within 0.05 eV on a centre and 1 point on a share nine times in ten, but another choice of orbitals often changes a share by 10 to 60% of itself, and typically moves a centre by 0.1 eV, or by 0.3 for an early metal's d and 0.7 for a metal's p."}, "notes": ["Our DFT code projects the states on free atoms' orbitals, made orthogonal by Löwdin's method, and our own script averages over energy, so counts and shares are approximate.", "A shell's centre is the mean energy of the middle 80% of its filled states, over all its element's atoms, and its marks are the means around their 10% and 90% points. Its count includes its share of the bonds, so a formally empty shell has one too.", "Energies are from the Fermi level, and states are counted down to −12 eV, or −17 for Nb 4d, In 5s and In 5p. A shell may have gaps between its marks, so its centre is a mean and needn't be a level. Weight in a distant band can pull a mark far out, and the centre too.", "Densities of states are of both spins, and are converged to about 5%, except beside narrow peaks and in dips. Those at the Fermi level are averaged over about 0.1 eV, so beside a steep edge they take in its tail.", "The rest of the states lies in shells that aren't named, such as most elements' outer s, or in no orbital, as between the atoms. Most metals' empty p shells aren't projected on, so their neighbours' counts and shares take in part of that weight.", "These states are calculated without spin–orbit coupling, which would split In 5p."], "structure": {"cell": {"a": 4.493, "b": 5.397, "c": 8.482}, "sites": [["Nb", "4g", 0, 0.2624, 0], ["Rh", "4i", 0, 0, 0.3425], ["In", "4j", 0.5, 0, 0.1736]], "relaxed_in": "r²SCAN", "starting_structure": "a calculated one from the Alexandria database"}, "values": {"filled_shells": {"Nb 4d": {"electrons_per_atom": 4.2, "centre_eV": -2.32, "lower_mark_eV": -5.0, "upper_mark_eV": -0.6}, "Rh 4d": {"electrons_per_atom": 8.3, "centre_eV": -2.7, "lower_mark_eV": -4.3, "upper_mark_eV": -1.2}, "In 5s": {"electrons_per_atom": 1.0, "centre_eV": -6.77, "lower_mark_eV": -8.5, "upper_mark_eV": -3.0}, "In 5p": {"electrons_per_atom": 2.2, "centre_eV": -3.37, "lower_mark_eV": -6.4, "upper_mark_eV": -1.0}}, "states_at_the_fermi_level_per_eV_per_atom": 0.39, "mean_states_per_eV_per_atom_in_ranges_from_the_fermi_level": {"−1.5 to 0 eV": 0.79, "−0.3 to 0 eV": 0.37, "0 to 0.3 eV": 0.5, "0 to 1.5 eV": 0.68}, "shares_at_the_fermi_level_percent": {"Nb 4d": 60, "Rh 4d": 22, "In 5p": 12, "In 5s": 1, "the rest": 4}, "states_at_the_fermi_level_per_eV_per_atom_of_its_element": {"Nb 4d": 0.71, "Rh 4d": 0.26, "In 5s": 0.014, "In 5p": 0.14}}, "ground_state": {"method": "r²SCAN", "program": "our DFT code", "energy_above_hull_meV_per_atom": 58, "magnetic_order": "none"}, "notes_on_the_results": {"notes": ["Within 1.5 eV of the Fermi level the density of states, per eV and atom and averaged over about 0.1 eV, is highest (1.48) at the lower end of that range. Within 1.5 eV of the Fermi level it is lowest (0.35) at −0.30 eV."]}, "run_times": {"this_property": ["Our DFT code, r²SCAN single point with density of states (6 atoms, 9×9×9 k-mesh, 17×17×17 k-mesh for the density of states): 19 s on 16 vCPUs (Intel Xeon)."]}}